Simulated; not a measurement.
{"property": "core-level binding energies and their shifts (XPS)", "surface": "α-cristobalite SiO₂(101) with 4.9 single silanols per nm²", "species": "HNCO (isocyanic acid), after a reaction on the surface. It has become CH2NO2 (with OH from the slab, bonded to the surface's Si). Within the slab 1 Si–O bond opened.", "structure_from": "r²SCAN+rVV10 in our DFT code relaxed it, after a search with a learned potential. That search was for the whole adsorbate and met this product on the way, so other products may lie lower, and the barrier to it wasn't calculated. In that functional it lies at -0.64 eV from the clean slab and the free adsorbate.", "series": ["Core levels of the products of the adsorption of HNCO on the metals, nitrides and oxides that meet in selective deposition, changing the surface"], "slab": "The slab was cut from the bulk crystal, with two sheets of tetrahedra. Its lowest layers are held at the bulk's places, and their cut bonds are capped with H. Its top was annealed with the learned potential PET-MAD-S 1.6, and r²SCAN+rVV10 then chose among several forms. Here its cell has 65 O, 32 Si, 17 H, N and C in all, on 1.63 nm², which makes 0.61 of the added species per nm².", "definition": "A binding energy is the energy that takes one electron out of that atom's core shell, with the other electrons relaxed and the nuclei held, as in the main line of an X-ray photoelectron spectrum (XPS). It counts from the clean face's vacuum level, with the substrate's own lines held where they are on the clean face, as spectra are aligned in practice. A measured spectrum counts from the sample's Fermi level, and so lies several eV lower, so it's the distances between the lines here, the substrate's included, that compare with one. A shift is this line less the other, so that a positive one is a higher binding energy. Its initial-state part is the change in the depth of the shell's Kohn–Sham level without a hole, and its final-state part is the rest, which is negative where the hole is better screened. Satellites, multiplets and vibrations are left out.", "method": "Plane-wave PAW DFT in VASP 6.6.1, in r²SCAN, HSE06 and PBEsol, all on that one structure, with a cutoff of 450 eV, real-space projectors, Gaussian smearing of 0.05 eV, the Γ point, and the Coulomb kernel cut off across the vacuum. The PAW files are O, Si_GW, H, N_GW and C. Each energy is the difference of two self-consistent total energies, with and without the hole (ΔSCF). The hole is spherical and has no spin, and the rest of the core is frozen. The runs have no spin. The electron leaves the slab. Our own classical correction turns the thin slab, with a hole in every cell, into a thick solid with one hole. It treats the hole as a charge in a layered dielectric (after Komsa and Pasquarello, Phys. Rev. Lett. 110, 095505, 2013), whose permittivity is the slab's own answer to a field in r²SCAN. With a hole the bands' fillings are held, with few or no empty bands, so VASP's warnings of too few bands and of their order are expected. The energy is minimised until a step gains under 3 meV, or for at most 16 steps (twice, if those still gain over 30), in PBEsol from the ground state's orbitals, and then in each other functional from the last one's. That aims at the state which grows out of the ground state, though where the hole pulls an empty level down, electrons can drift into it. Charges are Bader's, from critic2, and count the hole's own. They're only a rough guide to a shift, since a hole makes its atom's basin swell, and the border between two atoms of one element moves easily. So a species' gain of Bader electrons overstates what the hole draws from the slab, most of all where its atom is bonded to the surface. A bond here is a distance within about 0.4 Å of the sum of two covalent radii.", "scale": "The calculation gives only differences, so each functional is made to match one measured line of each element, which no shift depends on: N 1s at 405.52 eV in NH3 gas (as given by Jana and Herbert, 2023); C 1s at 290.84 eV in CH4 gas (as given by Wang and Chong, 2025); O 1s at 539.9 eV in H2O gas (as given by Ozaki et al., 2016); Si 2p3/2 at 107.1 eV in SiH4 gas (our estimate from the 107.3 eV that Ozaki et al., 2016 give for Si 2p, which we take for the doublet's centre).", "known_errors": "Our lab check was on OH, water and small molecules on oxides, half of them on TiO₂. r²SCAN missed 14 measured shifts between two lines of one element in one sample by 0.30 eV on average, or 11% of their mean size (HSE06 by 0.31 eV and PBEsol by 0.29 eV), and by 1.1 at most, and had the right sign in 14 of the 14 of 0.2 eV or more. It missed 4 distances between lines of unlike elements by 0.34 eV on average, or 0.16% (HSE06 by 0.26 eV and PBEsol by 0.53 eV), and by 0.5 at most. That met our own marks. It had no case like this one, with such a species on this sort of substrate, so these values' errors may be larger. On the molecules by which we chose the PAW files, r²SCAN's shifts differed on average from those of all-electron PySCF, whose whole core relaxes, by 0.04 eV for N (1%; 8 molecules; 0.02 eV in the final-state part alone), 0.05 eV for C (1%; 10 molecules; 0.03 eV in the final-state part alone), 0.03 eV for O (2%; 8 molecules; 0.05 eV in the final-state part alone) and 0.18 eV for Si (7%; 6 molecules; 0.11 eV in the final-state part alone). In tests on a few insulators and semiconductors, a line moved by 0.03 eV on average and 0.16 at most with the holes twice as far apart, at the same coverage (21 holes, in PBEsol); by 0.03 eV on average and 0.10 at most with a thicker slab (9 holes, in PBEsol); by 0.01 eV on average and 0.08 at most with a finer k-mesh (15 holes, in PBEsol); by 0.03 eV on average and 0.13 at most with a cutoff of 600 eV and exact projectors (9 holes, in r²SCAN). Between our thin slabs of one compound, the distance of the substrate's own lines from each other varies by up to about 0.4 eV (0.7 in SrTiO₃). No shift of a surface species from a free molecule was checked against measurements, and such a one also has the error of the face's vacuum level. The lines are for this coverage, and include the field of the species in the other cells. In three PBEsol tests outside metals, a quarter of the coverage moved a line by 0.14 to 0.37 eV, or 14 to 27% of the species' change to the vacuum level. A line also depends on its structure: bonds 0.02 Å shorter moved one molecule's Hf 4f by 0.22 eV.", "substrate": {"about": "Its own lines are of a hole on one atom near the clean slab's middle, which is only 4 Å under its outermost atoms, moved by their initial-state shifts to the mean of that element's atoms there.", "binding_energy_eV": {"Si 2p3/2": {"r²SCAN": 108.64, "HSE06": 108.69, "PBEsol": 108.4}, "O 1s": {"r²SCAN": 537.97, "HSE06": 537.95, "PBEsol": 537.94}}, "electronic_permittivity_in_the_slab's_middle_in_r²SCAN": 2.2, "change_of_the_vacuum_level_from_the_clean_face's_in_r²SCAN_eV": -0.1}, "lines": [{"line": "N 1s", "atom": "N1", "which_is": "N in CHNO, bonded to H and C, and to Si of the surface", "atoms_like_it_with_itself": 1, "bond_lengths_ang": {"H": [1.01], "C": [1.36], "surface Si": [1.74]}, "height_over_the_clean_face's_outermost_heavy_atom_ang": 0.1, "binding_energy_eV": {"r²SCAN": 405.31, "HSE06": 405.37, "PBEsol": 405.3}, "shifts": [{"from": "free HNCO's N bonded to H and C", "eV": {"r²SCAN": -1.14, "HSE06": -1.08, "PBEsol": -1.16}, "initial-state_part_in_r²SCAN_eV": 0.32, "final-state_part_in_r²SCAN_eV": -1.46}], "in_r²SCAN": {"bader_charge_without_and_with_the_hole_e": [-1.59, -1.37], "species'_gain_of_bader_electrons_with_the_hole": 0.29, "correction_for_the_hole's_images_already_included_eV": 2.05}}, {"line": "C 1s", "atom": "C2", "which_is": "C in CHNO, bonded to O and N, and to O of the surface", "atoms_like_it_with_itself": 1, "bond_lengths_ang": {"O": [1.23], "N": [1.36], "surface O": [1.33]}, "height_over_the_clean_face's_outermost_heavy_atom_ang": 0.6, "binding_energy_eV": {"r²SCAN": 295.55, "HSE06": 295.83, "PBEsol": 295.32}, "shifts": [{"from": "free HNCO's C bonded to O and N", "eV": {"r²SCAN": -0.31, "HSE06": -0.28, "PBEsol": -0.35}, "initial-state_part_in_r²SCAN_eV": 1.33, "final-state_part_in_r²SCAN_eV": -1.64}], "in_r²SCAN": {"bader_charge_without_and_with_the_hole_e": [2.13, 0.76], "species'_gain_of_bader_electrons_with_the_hole": 0.8, "correction_for_the_hole's_images_already_included_eV": 2.08}}, {"line": "O 1s", "atom": "O3", "which_is": "O in CHNO, bonded to C", "atoms_like_it_with_itself": 1, "bond_lengths_ang": {"C": [1.23]}, "hydrogen_bonds": ["accepted from O, 1.92 Å from the H", "accepted from O, 1.89 Å from the H"], "height_over_the_clean_face's_outermost_heavy_atom_ang": 1.0, "binding_energy_eV": {"r²SCAN": 537.86, "HSE06": 537.86, "PBEsol": 537.88}, "shifts": [{"from": "the substrate's own line", "eV": {"r²SCAN": -0.12, "HSE06": -0.09, "PBEsol": -0.06}, "initial-state_part_in_r²SCAN_eV": -0.12, "final-state_part_in_r²SCAN_eV": 0.0}, {"from": "free HNCO's O bonded to C", "eV": {"r²SCAN": -2.47, "HSE06": -2.44, "PBEsol": -2.45}, "initial-state_part_in_r²SCAN_eV": -1.03, "final-state_part_in_r²SCAN_eV": -1.44}], "in_r²SCAN": {"bader_charge_without_and_with_the_hole_e": [-1.24, -0.69], "species'_gain_of_bader_electrons_with_the_hole": 0.3, "correction_for_the_hole's_images_already_included_eV": 2.11}}, {"line": "Si 2p3/2", "atom": "Si4", "which_is": "surface Si bonded to 3 O, and to N of the species", "atoms_like_it_with_itself": 1, "bond_lengths_ang": {"O": [1.61, 1.61, 1.62], "species N": [1.74]}, "height_over_the_clean_face's_outermost_heavy_atom_ang": -1.4, "binding_energy_eV": {"r²SCAN": 108.65, "HSE06": 108.71, "PBEsol": 108.42}, "shifts": [{"from": "the substrate's own line", "eV": {"r²SCAN": 0.01, "HSE06": 0.02, "PBEsol": 0.02}, "initial-state_part_in_r²SCAN_eV": 0.07, "final-state_part_in_r²SCAN_eV": -0.06}], "in_r²SCAN": {"bader_charge_without_and_with_the_hole_e": [3.21, 3.42], "correction_for_the_hole's_images_already_included_eV": 1.94}}, {"line": "O 1s", "atom": "O5", "which_is": "surface O bonded to H, and to C of the species", "atoms_like_it_with_itself": 1, "bond_lengths_ang": {"H": [0.98], "species C": [1.33]}, "hydrogen_bonds": ["donated to O, 1.98 Å from the H"], "height_over_the_clean_face's_outermost_heavy_atom_ang": 0.5, "binding_energy_eV": {"r²SCAN": 539.56, "HSE06": 539.6, "PBEsol": 539.48}, "shifts": [{"from": "the substrate's own line", "eV": {"r²SCAN": 1.59, "HSE06": 1.65, "PBEsol": 1.53}, "initial-state_part_in_r²SCAN_eV": 1.19, "final-state_part_in_r²SCAN_eV": 0.4}], "in_r²SCAN": {"bader_charge_without_and_with_the_hole_e": [-1.25, null], "correction_for_the_hole's_images_already_included_eV": 2.08}}], "agreement_of_the_functionals": {"shifts_whose_sign_they_agree_on": 4, "shifts_whose_sign_they_disagree_on": 0, "other_shifts_within_0.1_eV_of_zero_in_one_or_more": 2, "their_mean_span": "0.06 eV, or 6% of the shifts' mean size"}, "clean_face's_top_atoms'_binding_energies_in_r²SCAN_eV": ["O bonded to H and Si, 0.3 Å deep: 538.52", "Si bonded to 4 O, 1.4 Å deep: 108.74", "O bonded to 2 Si, 1.3 Å deep: 538.13", "Si bonded to 4 O, 1.8 Å deep: 108.64", "O bonded to 2 Si, 1.9 Å deep: 538.04", "Si bonded to 4 O, 2.3 Å deep: 108.73", "O bonded to 2 Si, 2.9 Å deep: 537.98", "Si bonded to 4 O, 2.9 Å deep: 108.63"], "structure": {"about": "In Å, with z along the outward normal. The atoms with lines are numbered, and the rest of the species and the slab's nearest atoms follow.", "cell_ang": [[12.857, 0.0, 0.0], [-2.052, 12.692, 0.0], [0.0, 0.0, 20.0]], "atoms": ["N1 0.00 0.00 0.00", "C2 0.17 -1.27 0.44", "O3 -0.73 -2.00 0.87", "Si4 0.63 0.57 -1.52", "O5 1.44 -1.66 0.32", "H -0.94 0.33 0.19", "H 1.51 -2.63 0.40", "O -0.59 1.49 -2.02", "O 1.97 1.46 -1.39", "O 0.88 -0.66 -2.53", "H -0.22 -3.66 0.13", "H -2.42 -1.35 0.22", "O -3.04 -0.84 -0.33", "O 0.49 -4.18 -0.28", "O 3.17 -1.81 -2.00", "Si 2.95 2.18 -2.45", "Si -1.88 1.30 -2.99", "Si 1.87 -1.88 -2.93", "O 4.01 -3.41 -0.09", "O 2.35 1.97 -3.94", "O -2.31 -2.68 -2.07", "Si -3.15 -1.31 -1.88", "O -2.55 -0.16 -2.84", "O 1.06 -3.27 -2.74", "O -3.20 2.99 -0.01"]}, "run_times": ["the ground state of a slab in VASP, in PBEsol and then r²SCAN and then HSE06, with its answer to a field (116 atoms): 879 s on 16 vCPUs (AMD EPYC).", "a core hole of a slab in VASP, in PBEsol and then r²SCAN and then HSE06, 5 runs (116 atoms): 599 to 1,161 s each on 16 vCPUs (AMD EPYC, Intel Xeon)."]}